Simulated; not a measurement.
{"formula": "Pb2ScTaO6", "space_group": "Fm-3m", "property": "electric field gradients and quadrupole couplings", "method": {"name": "r²SCAN", "program": "dft", "known_error": "In our tests on 74 crystals, 83 quadrupole couplings of various elements lay typically 10% from the measured ones, and within 25% four times in five, though small ones can be far off."}, "notes": ["The gradients are for atoms at rest. Vzz is the tensor's principal value of largest size. A coupling is the size of eQVzz/h, for the isotope's tabulated quadrupole moment Q (Stone, IAEA, INDC(NDS)-0833, 2021).", "Spin–orbit coupling is left out, which can move the gradients at and beside Pb and Ta. In our tests it moved some heavy elements' by next to nothing, and Bi's in Bi₂Se₃ by over half.", "The remaining notes are on the crystal's structure and ground state.", "A real form can lie above another if it is made at high pressure or temperature. DFT can also misrank two forms, as r²SCAN puts rutile above anatase, and hcp Co above bcc.", "In a wide-gap oxide of Ti, V, Nb, Ta, Mo or W, the gap in r²SCAN is typically 0 to 15% below the measured edge of absorption, by our tests.", "With spin–orbit coupling a gap in r²SCAN is usually too narrow, so it needn't be nearer the real one than the gap without."], "values": {"sites": {"Pb": {"Vzz_1e21_V_per_m2": 0.0}, "Sc": {"Vzz_1e21_V_per_m2": 0.0}, "Ta": {"Vzz_1e21_V_per_m2": 0.0}, "O": {"Vzz_1e21_V_per_m2": -1.47, "asymmetry": 0.0, "Vzz_axis": "along ⟨100⟩ (along its bonds to Sc and Ta)", "isotope": "17O", "quadrupole_coupling_size_MHz": 0.911, "highest_NQR_line_MHz": 0.273}}}, "structure": {"cell": {"a": 8.132}, "sites": [["Pb", "8c", 0.25, 0.25, 0.25], ["Sc", "4a", 0, 0, 0], ["Ta", "4b", 0.5, 0.5, 0.5], ["O", "24e", 0.2563, 0, 0]], "relaxed_in": "r²SCAN", "starting_structure": "a calculated one from the Materials Project"}, "ground_state": {"method": "r²SCAN", "program": "dft", "energy_above_hull_meV_per_atom": 37, "magnetic_order": "none"}, "notes_on_the_results": {"notes": ["Among the atoms of O, Vzz lies along 3 different directions.", "By Löwdin's projections, O's p orbital along the axis of Vzz holds 1.68 electrons, and the two across it 1.66 each on average. These counts move charge from anions to cations, so they compare only between sites with like neighbours, and to about 0.03 electron. In our tests an imbalance of under 0.2 electron followed the gradient poorly.", "The remaining notes are on the crystal's structure and ground state.", "Another structure of this formula, one from our own calculations in space group R3, lies 25 meV per atom below the crystal."]}, "run_times": {"this_property": ["r²SCAN single point with electric field gradients (10 atoms, 7×7×7 k-mesh): 6 s on 4 vCPUs (AMD EPYC).", "r²SCAN single point (10 atoms, 7×7×7 k-mesh): 6 s on 4 vCPUs (AMD EPYC).", "Together these used 48 vCPU-seconds."]}}